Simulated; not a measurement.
{"title": "Solution and diffusion of N in amorphous TaN", "host": "amorphous TaN", "guest": "N", "method": "Plane-wave PAW DFT in VASP 6.6.1, as means over periodic cells of 100 to 120 atoms that learned potentials quenched. The learned potential PET-MAD-S 1.6 mapped the guest's sites and hops. r²SCAN chose among them, and relaxed the lowest site and the highest saddle. PBEsol and RPBE are single points on those structures, scaled to their own volumes of the host, and may themselves prefer others. The searches, relaxations and vibrations used 400 eV, the k-point (¼, ¼, ¼), Gaussian smearing of 0.15 eV and, for most elements, cheaper PAW files. The final single points used 500 eV, a shifted 2×2×2 mesh and smearing of 0.1 eV, extrapolated to none, with the files N_GW_new, Ta_pv. Atoms were moved without spin. r²SCAN's final run was repeated from starting moments for the glass alone, and for another structure if that or a rough test of its own gained over 0.01 eV. The lower counts, and the other methods have no spin. r²SCAN favours moments, so a few μB in a cell needn't mean that the real glass is magnetic. The potential's own forces on the glass alone were subtracted from it, and we added weak springs against the glass's rearrangements, which it puts too low. Sites and tops were ranked by DFT's single points, less the potential's estimate of their further relaxation, and it also chose the steps of DFT's relaxations. The highest saddle was converged on DFT's forces, has a negative curvature along its mode, and was relaxed to both sides. The energies of the other sites and tops are r²SCAN's single points at structures that the potential relaxed, and so are too high, and can lie over the converged saddle. The chain's neighbours and jumps are all the potential's, and its sample of places is spread evenly over the potential's ranking.", "lab_check": "This sort of case hasn't been checked against measurements. For H in metallic glasses, the same calculation mostly gave barriers that were too high, by 30 to 80%, and too low a D.", "known_errors": "Six cells with H, O or F were repeated in r²SCAN in four ways: on a 3×3×3 mesh, at 600 eV with more exact PAW files, relaxed on the final settings, and in a second program (our DFT code). The activation energy of diffusion moved by at most 0.08 eV or 6%, and the solution energy by at most 0.03 eV or 14% for H, and 0.11 eV or 3% for O and F. The search can err by more. A harder map, from another seed, changed neither energy in three cells with H. In six with O or F it left the solution energy alone, and changed the activation energy by −7 to +3%, or once by −13% through a fall of the glass's own. In three with Cl it moved the solution energy by −0.9 to +0.2 eV (up to 70%), and the activation energy by −8 to +39%. Relaxing four more sites in DFT gave a lower total energy in 2 of 12 cells with O or F, by 8 and 24% of the activation energy, perhaps through falls of the glass's own. No other guest had these tests. They came before a further search, with the guest in each host atom's place, which a cell names if it had it. Between the cells of one glass, the activation energy of diffusion has a standard deviation of about 15%. The solution energy's is 0.06 eV for H in alloys and 0.2 eV in nitrides and carbides (of a typical 0.4 eV), 0.2 to 0.3 eV for N, O and F (about 10%), 0.3 to 0.4 eV for B, C and Cl (35 to 50%), and 0.2, 0.45 and 0.7 eV for He, S and Ar (about 20%). Br's is 0.7 eV, as large as its typical value. A smaller difference between two hosts may be chance.", "the_host": {"cells": "3 periodic cells with no surface, chosen from four or five for a low energy and no strong Bragg peak, though so small a cell can be partly ordered or demixed. Learned potentials quenched them from the melt (NEP89, under 1 GPa, at about 600 K/ps; PET-MAD-S 1.6 at about 300 K/ps), with springs to keep hot anions from pairing. The learned PET-MAD-S 1.6 annealed each briefly and kept whichever of 430 or more local disturbances, swaps of unlike atoms among them, lowered it, and r²SCAN relaxed it to about zero stress, in our DFT code, which also gave its density and modulus. Such a glass can still settle further, and a deposited film can be more porous, less pure or crystalline.", "atoms_in_a_cell": {"N": 56, "Ta": 56}, "density_g_cm3": 13.41, "rough_bulk_modulus_GPa": 250.0}, "definitions": "The guest is one added, neutral atom in a cell of fixed size. No atom is taken out, so a slow reaction with the film could end lower. Its solution energy is that of the lowest site found, over the glass and one atom's share of N₂ gas, in the same method. The activation energy of permeation is that of the highest saddle on the lowest chain of hops found that repeats without end, in whichever direction is easiest, from the same zero, and can be negative. That of diffusion is the difference of the two. Both are for a dilute guest that has found the lowest site, with no pores, surfaces or other guests, and none of the three includes vibrations. A chain restores the glass once in each period, so any easier way that leaves it changed, as by trading places with its atoms, is missed. Sites at which the potential shows that the glass has had a fall of its own aren't used. Where DFT still finds that the glass's moves at the site or the saddle lower it without the guest, that energy counts from the lower glass. The guest's own damage can hide such a fall, and none is taken out of the total energies of the chain and the other places. Vibrations are the guest's own, harmonic, with the host held, and at the saddle the two highest count. All three can be real there, since the unstable mode also moves the host. A zero-point term is to be added to its energy. D can be off by several orders of magnitude, and by most when cold. It's the chain's mean squared jump times the quantum harmonic rate from the lowest site over the highest saddle, with no tunnelling, no other sites filled and no other saddles. Its mean over the cells is geometric. A partial volume comes from the rise in pressure and the host's rough bulk modulus, and so does the estimated change at a relaxed volume, which isn't included in any value. Neighbours are at most 15% farther than the nearest atom, or 28% once each distance is divided by the sum of the two covalent radii. atoms_near gives the x, y and z from the guest, in Å, of the atoms within 3.4 Å. Charges are Bader's.", "means_over_the_cells": {"solution_energy_eV": {"r²SCAN": -1.87, "PBEsol": -1.94, "RPBE": -1.23}, "activation_energy_of_permeation_eV": {"r²SCAN": 1.25, "PBEsol": 1.3, "RPBE": 1.63}, "activation_energy_of_diffusion_eV": {"r²SCAN": 3.12, "PBEsol": 3.24, "RPBE": 2.86}, "zero-point_terms_eV": {"r²SCAN": {"solution_energy": 0.03, "activation_energy_of_permeation": 0.0, "activation_energy_of_diffusion": -0.03}}, "log10_of_D_in_m²_per_s": {"25 °C": {"r²SCAN": -59.0, "PBEsol": -61.0, "RPBE": -54.6, "spread": 6.4}, "100 °C": {"r²SCAN": -48.4, "PBEsol": -50.0, "RPBE": -44.9, "spread": 5.1}, "400 °C": {"r²SCAN": -29.7, "PBEsol": -30.6, "RPBE": -27.7, "spread": 2.8}}, "log10_of_the_ideal_gas's_pressure_in_bar_that_half_fills_the_lowest_site": {"25 °C": {"r²SCAN": -53.8, "PBEsol": -56.3, "RPBE": -32.3, "spread": 24.0}, "100 °C": {"r²SCAN": -41.1, "PBEsol": -43.1, "RPBE": -23.9, "spread": 19.2}, "400 °C": {"r²SCAN": -18.7, "PBEsol": -19.8, "RPBE": -9.2, "spread": 10.6}}}, "methods_agree_on_the_sign_of": {"solution_energy": true, "activation_energy_of_permeation": true}, "methods'_spread_as_a_%_of_the_activation_energy_of_diffusion": 12, "by_cell": {"cell 1": {"search": "On the potential, 220 starts, 100 shakes of the lower sites and 744 rough paths gave sites at 148 places over 1 Å apart, and 64 saddles. No saddles were found to join 32 of the paths that were refined, which count by their highest points. Of its 263 minima, 1 wasn't used, as the glass there had made a move that, on the potential, also lowers it without the guest.", "solution_energy_eV": {"r²SCAN": -1.76, "PBEsol": -1.86, "RPBE": -1.16}, "activation_energy_of_permeation_eV": {"r²SCAN": 1.7, "PBEsol": 1.74, "RPBE": 2.0}, "activation_energy_of_diffusion_eV": {"r²SCAN": 3.46, "PBEsol": 3.6, "RPBE": 3.15}, "r²SCAN": {"lowest_site": {"neighbours_Å": "Ta 2.14, Ta 2.18, Ta 2.18, Ta 2.21, Ta 2.22, Ta 2.39", "charge_e": -1.74, "cell's_moment_μB": {"with_the_guest": 0.0, "glass_alone": 0.0}, "wavenumbers_per_cm": "452, 568, 598", "partial_volume_Å³": 4.9, "estimated_change_at_a_relaxed_volume_eV": -0.04, "host's_largest_move_Å": "N 0.19", "without_the_guest": "the glass relaxes back", "atoms_near": "Ta -2.04 -0.58 -0.29; Ta 0.28 -1.62 1.43; Ta 2.15 0.34 0.08; Ta -0.35 1.43 1.65; Ta 0.06 1.17 -1.89; Ta 0.53 -1.80 -1.47; N 1.98 -1.68 0.17; N -0.99 -2.41 0.07; N -0.35 2.63 -0.25; N -1.29 -0.28 2.55; N 2.04 1.78 -1.34; N 2.12 1.86 1.57; Ta -2.41 2.24 -0.52"}, "highest_saddle": {"neighbours_Å": "Ta 1.95, Ta 2.06, Ta 2.09", "charge_e": -1.43, "cell's_moment_μB": {"with_the_guest": 0.0, "glass_alone": 0.0}, "wavenumbers_per_cm": "227, 557, 661", "partial_volume_Å³": 13.6, "estimated_change_at_a_relaxed_volume_eV": -0.18, "host's_largest_move_Å": "N 0.97", "without_the_guest": "the glass relaxes back", "atoms_near": "Ta -0.79 0.68 -1.65; Ta -0.21 0.15 2.05; Ta 2.04 -0.03 -0.45; N 1.32 1.92 0.18; N -1.47 -1.39 1.28; N 1.29 -2.00 -0.76; Ta 0.41 -2.44 0.99; N -2.76 0.65 -0.50; N -1.80 -1.02 -2.34; Ta -0.42 3.08 0.49; Ta -3.02 0.12 1.39; N 0.71 -1.50 2.96"}, "total_energies_over_the_lowest_site's_on_the_searches'_settings_eV": {"an_even_sample_of_the_places": [["4 Ta", 1.04], ["5 Ta", 1.61], ["3 Ta", 2.59], ["4 Ta", 2.57], ["1 N, 4 Ta", 3.48], ["1 N, 4 Ta", 3.23], ["1 N, 4 Ta", 4.41], ["1 N, 3 Ta", 3.99], ["1 N, 5 Ta", 4.51], ["1 N, 4 Ta", 5.0]], "one_period_of_the_chain": [{"from": "2 N, 4 Ta", "site_eV": 2.81, "jump_Å": 1.4, "through": "3 Ta", "converged_saddle_eV": 3.55}, {"from": "1 N, 4 Ta", "site_eV": 3.08, "jump_Å": 1.5, "through": "1 N, 3 Ta", "top_eV": 3.17}, {"from": "1 N, 4 Ta", "site_eV": 2.95, "jump_Å": 1.4, "saddle": "none on the potential"}, {"from": "5 Ta", "site_eV": 1.09, "jump_Å": 0.1, "through": "5 Ta", "top_eV": 2.15}, {"from": "5 Ta", "site_eV": 2.06, "jump_Å": 2.4, "through": "3 Ta", "top_eV": 3.03}, {"from": "4 Ta", "site_eV": 0.63, "jump_Å": 1.9, "through": "4 Ta", "rough_path's_top_eV": 1.98}, {"from": "6 Ta", "site_eV": 0.23, "jump_Å": 2.2, "through": "3 Ta", "rough_path's_top_eV": 2.66}, {"from": "4 Ta", "site_eV": 1.5, "jump_Å": 2.5, "through": "4 Ta", "top_eV": 2.77}, {"from": "4 Ta", "site_eV": 0.39, "jump_Å": 1.3, "through": "4 Ta", "top_eV": 2.01}, {"from": "4 Ta", "site_eV": 1.81, "jump_Å": 0.4, "saddle": "none on the potential"}, {"from": "4 Ta", "site_eV": 1.78, "jump_Å": 0.3, "through": "1 N, 4 Ta", "rough_path's_top_eV": 2.76}, {"from": "1 N, 4 Ta", "site_eV": 2.79, "jump_Å": 2.3, "through": "3 Ta", "rough_path's_top_eV": 3.2}, {"from": "4 Ta", "site_eV": 2.39, "jump_Å": 0.1, "through": "4 Ta", "top_eV": 2.46}, {"from": "4 Ta", "site_eV": 2.36, "jump_Å": 2.6, "through": "3 Ta", "rough_path's_top_eV": 3.41}, {"from": "4 Ta", "site_eV": 1.75, "jump_Å": 1.6, "through": "4 Ta", "top_eV": 2.93}, {"from": "4 Ta", "site_eV": 1.78, "jump_Å": 1.8, "through": "3 Ta", "top_eV": 2.87}, {"from": "4 Ta", "site_eV": 2.76, "jump_Å": 1.0, "through": "4 Ta", "top_eV": 2.73}, {"from": "5 Ta", "site_eV": 2.46, "jump_Å": 0.5, "saddle": "none on the potential"}, {"from": "5 Ta", "site_eV": 2.28, "jump_Å": 0.7, "through": "5 Ta", "top_eV": 3.0}, {"from": "5 Ta", "site_eV": 1.91, "jump_Å": 1.7, "through": "3 Ta", "top_eV": 2.71}, {"from": "4 Ta", "site_eV": 1.87, "jump_Å": 0.3, "through": "4 Ta", "top_eV": 3.07}]}}}, "cell 2": {"search": "On the potential, 220 starts, 100 shakes of the lower sites and 478 rough paths gave sites at 140 places over 1 Å apart, and 17 saddles. No saddles were found to join 5 of the paths that were refined, which count by their highest points.", "solution_energy_eV": {"r²SCAN": -2.06, "PBEsol": -2.09, "RPBE": -1.38}, "activation_energy_of_permeation_eV": {"r²SCAN": 1.22, "PBEsol": 1.16, "RPBE": 1.57}, "activation_energy_of_diffusion_eV": {"r²SCAN": 3.28, "PBEsol": 3.25, "RPBE": 2.95}, "r²SCAN": {"lowest_site": {"neighbours_Å": "Ta 2.07, Ta 2.08, Ta 2.10, Ta 2.16, Ta 2.23", "charge_e": -1.64, "cell's_moment_μB": {"with_the_guest": 0.0, "glass_alone": 0.0}, "wavenumbers_per_cm": "577, 619, 662", "partial_volume_Å³": 3.7, "estimated_change_at_a_relaxed_volume_eV": -0.03, "host's_largest_move_Å": "Ta 0.20", "without_the_guest": "the glass relaxes back", "atoms_near": "Ta 1.94 -0.28 -0.68; Ta -0.99 1.38 -1.19; Ta 0.49 1.28 1.59; Ta -0.66 -1.49 -1.43; Ta -1.80 -0.51 1.22; N -2.39 -0.45 -0.86; N -0.88 -2.34 0.86; N 1.43 1.31 -1.90; N 1.22 -2.38 -0.87; N -0.38 2.79 0.27; N -0.50 -0.21 2.90; N -0.78 0.15 -2.89"}, "highest_saddle": {"neighbours_Å": "Ta 1.93, Ta 1.97, Ta 1.98", "charge_e": -1.49, "cell's_moment_μB": {"with_the_guest": 0.0, "glass_alone": 0.0}, "wavenumbers_per_cm": "288i, 740, 844", "partial_volume_Å³": 10.2, "estimated_change_at_a_relaxed_volume_eV": -0.12, "host's_largest_move_Å": "N 0.41", "without_the_guest": "the glass relaxes back", "atoms_near": "Ta -1.31 -1.22 0.72; Ta 1.21 0.93 1.24; Ta 0.04 0.78 -1.82; N 0.44 2.36 -0.26; N -1.67 -1.08 -1.39; N 0.18 -0.68 2.48; Ta -1.69 1.96 0.30; N -0.09 -2.84 0.37; Ta 0.11 -2.04 -2.00; Ta 2.65 -0.81 -1.24; N 2.16 0.78 -2.42"}, "total_energies_over_the_lowest_site's_on_the_searches'_settings_eV": {"an_even_sample_of_the_places": [["5 Ta", 1.12], ["6 Ta", 1.71], ["4 Ta", 2.65], ["1 N, 4 Ta", 3.11], ["1 N, 4 Ta", 3.51], ["1 N, 4 Ta", 4.12], ["1 N, 3 Ta", 4.63], ["1 N, 3 Ta", 5.16], ["1 N, 4 Ta", 4.87], ["1 N, 4 Ta", 5.14]], "one_period_of_the_chain": [{"from": "5 Ta", "site_eV": 0.12, "jump_Å": 3.1, "through": "3 Ta", "converged_saddle_eV": 3.33}, {"from": "5 Ta", "site_eV": 1.7, "jump_Å": 2.0, "through": "3 Ta", "top_eV": 2.57}, {"from": "6 Ta", "site_eV": 1.43, "jump_Å": 2.9, "through": "3 Ta", "top_eV": 3.28}, {"from": "5 Ta", "site_eV": 1.33, "jump_Å": 1.6, "through": "4 Ta", "top_eV": 1.81}, {"from": "5 Ta", "site_eV": 1.58, "jump_Å": 2.9, "through": "4 Ta", "rough_path's_top_eV": 3.07}, {"from": "5 Ta", "site_eV": 1.66, "jump_Å": 1.7, "through": "4 Ta", "top_eV": 2.26}, {"from": "4 Ta", "site_eV": 1.31, "jump_Å": 3.0, "through": "4 Ta", "rough_path's_top_eV": 2.72}, {"from": "5 Ta", "site_eV": 1.07, "jump_Å": 2.0, "through": "3 Ta", "top_eV": 1.8}, {"from": "4 Ta", "site_eV": 0.59, "jump_Å": 1.9, "through": "3 Ta", "top_eV": 2.13}]}}}, "cell 3": {"search": "On the potential, 220 starts, 100 shakes of the lower sites and 729 rough paths gave sites at 140 places over 1 Å apart, and 62 saddles. No saddles were found to join 21 of the paths that were refined, which count by their highest points. Of its 232 minima, 3 weren't used, as the glass there had made a move that, on the potential, also lowers it without the guest.", "solution_energy_eV": {"r²SCAN": -1.78, "PBEsol": -1.88, "RPBE": -1.15}, "activation_energy_of_permeation_eV": {"r²SCAN": 0.84, "PBEsol": 0.99, "RPBE": 1.32}, "activation_energy_of_diffusion_eV": {"r²SCAN": 2.62, "PBEsol": 2.86, "RPBE": 2.47}, "r²SCAN": {"lowest_site": {"neighbours_Å": "Ta 2.05, Ta 2.07, Ta 2.16, Ta 2.22, Ta 2.34", "charge_e": -1.59, "cell's_moment_μB": {"with_the_guest": 0.0, "glass_alone": 0.0}, "wavenumbers_per_cm": "495, 540, 603", "partial_volume_Å³": 3.0, "estimated_change_at_a_relaxed_volume_eV": -0.03, "host's_largest_move_Å": "N 2.14", "without_the_guest": "the glass relaxes to another state, at -0.20 eV on the searches' settings", "atoms_near": "Ta 0.13 -0.80 -1.89; Ta 1.42 -1.14 0.98; Ta 0.28 2.15 0.01; Ta -1.30 -1.72 0.52; Ta -2.23 0.70 0.13; N -1.93 -0.72 -1.27; N -0.11 -0.87 2.52; N -1.25 1.74 1.59; N 1.99 0.34 -2.19; N 0.40 -3.02 0.73; N -1.61 2.55 -0.92; Ta 0.47 1.33 2.92; N 3.33 -0.49 0.22"}, "highest_saddle": {"neighbours_Å": "Ta 1.96, Ta 2.29, Ta 2.36", "charge_e": -1.48, "cell's_moment_μB": {"with_the_guest": 0.0, "glass_alone": 0.0}, "wavenumbers_per_cm": "323i, 419, 666", "partial_volume_Å³": 9.2, "estimated_change_at_a_relaxed_volume_eV": -0.1, "host's_largest_move_Å": "N 0.78", "without_the_guest": "the glass relaxes back", "atoms_near": "Ta -0.33 1.85 -0.56; Ta -1.53 0.27 1.69; N 0.18 -1.05 2.06; Ta 1.58 -1.60 0.72; N 1.70 -1.08 -1.25; Ta 1.11 0.95 2.13; Ta -0.18 -2.03 -1.63; N -2.21 1.49 0.06; Ta -2.66 -0.22 -0.96; Ta 2.85 0.70 -0.63; Ta -1.41 -2.38 1.18; N 1.82 2.45 -0.97; N 0.21 -3.22 0.02"}, "total_energies_over_the_lowest_site's_on_the_searches'_settings_eV": {"an_even_sample_of_the_places": [["4 Ta", 0.91], ["4 Ta", 1.41], ["4 Ta", 2.06], ["4 Ta", 2.83], ["1 N, 5 Ta", 3.05], ["1 N, 5 Ta", 3.89], ["1 N, 5 Ta", 4.51], ["1 N, 3 Ta", 4.45], ["1 N, 3 Ta", 4.77], ["1 N, 3 Ta", 5.73]], "one_period_of_the_chain": [{"from": "4 Ta", "site_eV": 1.95, "jump_Å": 2.2, "through": "4 Ta", "converged_saddle_eV": 2.88}, {"from": "5 Ta", "site_eV": 1.05, "jump_Å": 1.4, "through": "3 Ta", "top_eV": 1.98}, {"from": "4 Ta", "site_eV": 1.95, "jump_Å": 0.1, "through": "4 Ta", "top_eV": 1.96}, {"from": "4 Ta", "site_eV": 1.94, "jump_Å": 3.4, "through": "4 Ta", "rough_path's_top_eV": 3.05}, {"from": "4 Ta", "site_eV": 1.32, "jump_Å": 1.3, "through": "4 Ta", "top_eV": 2.11}, {"from": "4 Ta", "site_eV": 2.08, "jump_Å": 1.2, "through": "3 Ta", "top_eV": 2.57}, {"from": "4 Ta", "site_eV": 2.15, "jump_Å": 0.1, "through": "4 Ta", "top_eV": 2.2}, {"from": "4 Ta", "site_eV": 2.06, "jump_Å": 1.1, "through": "3 Ta", "top_eV": 3.19}, {"from": "4 Ta", "site_eV": 2.67, "jump_Å": 3.0, "through": "3 Ta", "top_eV": 3.1}, {"from": "4 Ta", "site_eV": 1.11, "jump_Å": 0.1, "through": "4 Ta", "top_eV": 1.39}, {"from": "4 Ta", "site_eV": 0.73, "jump_Å": 1.5, "through": "4 Ta", "top_eV": 1.09}, {"from": "5 Ta", "site_eV": 0.58, "jump_Å": 1.0, "through": "5 Ta", "top_eV": 0.99}, {"from": "4 Ta", "site_eV": 0.91, "jump_Å": 2.6, "through": "4 Ta", "top_eV": 2.24}, {"from": "4 Ta", "site_eV": 2.21, "jump_Å": 0.7, "through": "4 Ta", "top_eV": 2.37}, {"from": "5 Ta", "site_eV": 2.4, "jump_Å": 0.8, "saddle": "none on the potential"}, {"from": "4 Ta", "site_eV": 1.41, "jump_Å": 1.9, "through": "4 Ta", "top_eV": 2.77}]}}}}, "doubts": ["The chain is one on which the added N atom itself travels. Trading places with the host's own N wasn't searched, and may be easier.", "Some of these results are doubtful; see the notes after them."], "notes_on_the_results": {"doubts": ["In cell 3, some or all of the glass's moves at the lowest site lead, without the guest, to a state 0.09 eV lower in r²SCAN. That energy counts from the lower glass, and the values that rest on it are unsure by as much.", "In cell 3, at the lowest site one of the host's N atoms has moved 2.1 Å, to another place. The search can miss lower sites of that sort, and the way to this one wasn't calculated."]}, "run_times": ["r²SCAN relaxation of the glass alone, in VASP, 3 runs (112 atoms): 322 to 523 s each on 16 vCPUs (AMD EPYC, Intel Xeon).", "a map of the guest's sites and hops on the learned potential PET-MAD-S 1.6, 3 runs (113 atoms): 4,921 to 7,123 s each on 32 vCPUs (AMD EPYC, Intel Xeon).", "r²SCAN single points, relaxations and vibrations at the guest's sites, in VASP, 3 runs (113 atoms): 1,285 to 1,733 s each on 32 vCPUs (AMD EPYC).", "final r²SCAN single point without spin, in VASP, 10 runs (112 to 113 atoms): 630 to 1,110 s each on 32 vCPUs (AMD EPYC, Intel Xeon).", "final r²SCAN single point with spin, in VASP, 3 runs (112 atoms): 1,474 to 1,540 s each on 32 vCPUs (AMD EPYC).", "r²SCAN single points with and without spin, in VASP, 7 runs (112 to 113 atoms): 390 to 659 s each on 16 vCPUs (AMD EPYC, Intel Xeon).", "final PBEsol single point without spin, in VASP, 10 runs (112 to 113 atoms): 301 to 528 s each on 32 vCPUs (AMD EPYC, Intel Xeon).", "final RPBE single point without spin, in VASP, 10 runs (112 to 113 atoms): 328 to 509 s each on 32 vCPUs (AMD EPYC, Intel Xeon).", "r²SCAN relaxation of the glass with its guest taken out, in VASP, 6 runs (112 atoms): 346 to 796 s each on 16 vCPUs (AMD EPYC, Intel Xeon).", "r²SCAN single points, saddles and vibrations along the guest's chains of hops, in VASP, 3 runs (113 atoms): 3,161 to 16,535 s each on 32 vCPUs (AMD EPYC, Intel Xeon).", "r²SCAN single points of the guest's gas or crystal, in VASP (2 atoms): 238 s on 16 vCPUs (Intel Xeon).", "PBEsol single points of the guest's gas or crystal, in VASP (2 atoms): 214 s on 16 vCPUs (AMD EPYC).", "RPBE single points of the guest's gas or crystal, in VASP (2 atoms): 328 s on 16 vCPUs (AMD EPYC)."]}